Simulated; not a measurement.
{"formula": "BiSc3S6", "space_group": "P2_1/m", "property": "Bader charges", "method": {"name": "r²SCAN, with Bader's analysis of the density", "program": "our DFT code", "known_error": "In our tests on over 100 crystals, our DFT code's and VASP's mean charges of an element differed by 0.01 e in the median, and by about 0.3 e at most, in perchlorates, where our DFT code's match a calculation with all the electrons."}, "notes": ["Sites are numbered by element in the order of the structure's list, and are given only where an element's atoms differ by 0.05 e or more.", "A Bader charge is not an oxidation state: in a salt it's usually smaller, and in an alloy it also counts how the atoms share the space.", "Our own script averages the atoms' charges, and gives any maximum of the density on a bond between two like atoms of a non-metal or metalloid to those atoms.", "The values leave out spin–orbit coupling.", "The remaining notes are on the crystal's structure and ground state.", "Without spin–orbit coupling, the gap in r²SCAN of a compound of Pb, Bi or Po can be far wider than the real one, as it is in PbTe and Bi₂Te₃.", "With spin–orbit coupling a gap in r²SCAN is usually too narrow, so it needn't be nearer the real one than the gap without."], "values": {"mean_charges_e": {"Bi": 1.45, "Sc": 1.89, "S": -1.18}, "charges_of_unlike_sites_e": {"S1": -1.02, "S2": -1.29, "S3": -1.22, "S4": -1.2, "S5": -1.17, "S6": -1.21}, "mean_basin_volumes_Å3": {"Bi": 20.3, "Sc": 10.3, "S": 26.5}}, "structure": {"cell": {"a": 10.748, "b": 3.813, "c": 10.882, "beta": 109.63}, "sites": [["Bi", "2e", 0.0355, 0.25, 0.1917], ["Sc", "2e", 0.1607, 0.25, 0.5858], ["Sc", "2e", 0.4416, 0.25, 0.337], ["Sc", "2e", 0.6693, 0.25, 0.9953], ["S", "2e", 0.1223, 0.25, 0.97], ["S", "2e", 0.3911, 0.25, 0.5576], ["S", "2e", 0.4801, 0.25, 0.1144], ["S", "2e", 0.7215, 0.25, 0.7715], ["S", "2e", 0.7976, 0.25, 0.247], ["S", "2e", 0.9197, 0.25, 0.5837]], "relaxed_in": "r²SCAN", "starting_structure": "a calculated one from the Alexandria database"}, "ground_state": {"method": "r²SCAN", "program": "our DFT code", "energy_above_hull_meV_per_atom": 47, "magnetic_order": "none"}, "run_times": {"this_property": ["Our DFT code, r²SCAN single point with Bader charges (20 atoms, 90 k-points): 9 s on 16 vCPUs (AMD EPYC)."]}}